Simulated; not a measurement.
{"formula": "InN", "space_group": "P6_3mc", "property": "a dopant's or impurity's charge states, levels and formation energy", "of": {"defect": "Ba on In's site"}, "series": ["Guests on In's site in InN (P6_3mc)", "Ba on In's site in different crystals"], "results": {"r²SCAN": {"method": {"name": "r²SCAN supercell at one k-point, searched from several starting structures in PBEsol, corrected for its size, and set against HSE06's band edges, with the energies of the states that are stable or nearly so from a larger supercell of 140 atoms at four k-points", "program": "VASP 6.6.1 for the supercells and the alignment of the band edges, and our DFT code for the host's permittivities, gap in HSE06 and competing phases, with our own scripts for the search, the relaxations and the size correction", "known_error": "As it's run here, 23 levels of single acceptors were 0.20 eV from measured ones on average, or 48% of their mean depth, and mostly too deep. It gave no value for 1 more, which may be the harder ones. For impurities of all sorts it missed our pass mark in Ge, since it lacked over a fifth of the levels and it often mistook the change from one guest to another: 29 levels were 24% of the gap off on average, and mostly too high. The tests of the method as it's run here weren't blind: the calculation, and our rules for which values count, were refined after results on those cases had been seen, though nothing was fitted to them. With earlier builds and no larger supercell, a blind test missed our pass mark on 15 acceptors, whose depths were 0.20 eV from measured ones on average (75% of the mean depth), and mostly too large. Formation energies were checked only for 8 interstitial 3d metals in Si, and were 0.43 eV (16%) from measured ones on average, and mostly too low.", "formation_energies": "They are VASP's, all lowered by 0.01 eV, which is our DFT code's difference from it on single points at a charge of 0, each with its own elements. That is because VASP's PAW files here are lighter."}, "values": {"host_band_gap_in_HSE06_eV": 0.68, "stable_charges": [0], "further_charges_may_be_stable": true, "transition_levels": [], "formation_energy_with_fermi_level_at_valence_band_top_eV": {"0": 4.0, "-1": 4.76}, "formation_energy_with_fermi_level_in_mid_gap_eV": 4.0, "growth_for_these_energies": {"chemical_potentials_from_elements_at_0_K_eV": {"Ba": -2.6, "In": 0.0}, "in_equilibrium_with": ["elemental In", "solid BaIn₇ (structure by analogy)"]}, "unpaired_electrons": {"0": 1}}, "bader_charges": {"method": "Bader's partition of r²SCAN's density in our DFT code, on VASP's structures and spins, in units of e. They are usually much smaller than formal charges.", "by_the_cell's_charge": {"0": {"guest": 1.38, "atom_that_it_replaces": 1.55, "nearest_neighbours": [{"element": "N", "count": 4, "mean_charge": -1.51, "in_the_perfect_crystal": -1.55}]}}}, "second_code": {"method": "Our DFT code repeated the stable states in r²SCAN as single points on VASP's structures and spins, with its own PAW files and its own energies of the elements. It then searched each for a lower electronic state, with the spin free and the atoms held. The structures, the band edges, any change in a larger supercell and any hydrogen-like estimate are taken from the first calculation, so those aren't checked.", "formation_energy_from_the_elements_in_mid_gap": {"VASP_eV": 1.41, "dft_eV": 1.41, "difference_as_percent": -0.4}, "search_by_charge": {"0": "It found no state more than 0.05 eV lower."}}}, "HSE06": {"method": {"name": "HSE06 supercell at one k-point, with the atoms relaxed from where r²SCAN left them after a search in PBEsol, and corrected for its size, with r²SCAN's changes of energy in a larger supercell of 140 atoms at four k-points", "program": "Our DFT code, after the semilocal runs in VASP 6.6.1, with our own scripts for the search, the relaxations and the size correction", "known_error": "As it's run here, 22 levels of single acceptors were 0.12 eV from measured ones on average, or 29% of their mean depth. It gave no value for 2 more, which may be the harder ones. For impurities of all sorts it missed our pass mark in Ge, since it lacked over a fifth of the levels and it often mistook the change from one guest to another: 30 levels were 24% of the gap off on average, and mostly too high. The tests of the method as it's run here weren't blind: the calculation, and our rules for which values count, were refined after results on those cases had been seen, though nothing was fitted to them."}, "values": {"host_band_gap_eV": 0.68, "stable_charges": [1, 0, -1], "transition_levels": [{"charges": "+1/0", "above_valence_band_eV": 0.18, "below_conduction_band_eV": 0.49}, {"charges": "0/-1", "above_valence_band_eV": 0.59, "below_conduction_band_eV": 0.09}]}}, "DD-RSH-CAM": {"method": {"name": "DD-RSH-CAM supercell at one k-point, with the atoms relaxed from where r²SCAN left them after a search in PBEsol, and corrected for its size, with r²SCAN's changes of energy in a larger supercell of 140 atoms at four k-points", "program": "Our DFT code, after the semilocal runs in VASP 6.6.1, with our own scripts for the search, the relaxations and the size correction", "known_error": "As it's run here, 20 levels of single acceptors were 0.53 eV from measured ones on average, or 122% of their mean depth, and mostly too deep. We count that as a miss. It gave no value for 4 more, which may be the harder ones. For impurities of all sorts it missed our pass mark in Ge, since it lacked over a fifth of the levels and it often mistook the change from one guest to another: 30 levels were 23% of the gap off on average, and mostly too high. The tests of the method as it's run here weren't blind: the calculation, and our rules for which values count, were refined after results on those cases had been seen, though nothing was fitted to them."}, "values": {"host_band_gap_eV": 0.68, "stable_charges": [1, 0], "further_charges_may_be_stable": true, "transition_levels": [{"charges": "+1/0", "above_valence_band_eV": 0.48, "below_conduction_band_eV": 0.2}]}}}, "agreement": "The functionals r²SCAN, HSE06 and DD-RSH-CAM disagree on whether this defect can turn positive (a donor level) or negative (an acceptor level): in r²SCAN it is stable at a charge of 0; in HSE06 at +1, 0 and −1; in DD-RSH-CAM at +1 and 0. A level counts here however deep it is, and needn't dope the crystal. Further charges may be stable in r²SCAN and DD-RSH-CAM. The one level that can be compared is (+1/0): HSE06 and DD-RSH-CAM put it 26% and 71% of the way up their gaps, and differ by 45% of the gap. These results aren't independent: the hybrids start from r²SCAN's structures and spins, or from each other's, and try no other charge, and r²SCAN takes HSE06's band edges.", "formation_energy_from_the_elements_in_mid_gap": {"about": "The guest comes from its element at 0 K, and any atom that it replaces returns to its own, so no compound limits their chemical potentials. The Fermi level is in the middle of HSE06's gap, and each method has its own lowest charge there. The elements have r²SCAN's structures and magnetic orders in each method, but for weak moments and moves worth under 0.05 eV, and any change that r²SCAN found in a larger supercell is added in each. Unless it's noted otherwise, the r²SCAN and rev-vdW-DF2 values are VASP's, shifted by our DFT code's difference from it on single points in r²SCAN. The HSE06 value comes from the same code and supercells as its levels, with no dispersion forces. The rev-vdW-DF2 value comes from single points in VASP on r²SCAN's structures and spins, at each charge within 0.5 eV of the lowest in r²SCAN. HSE06's and rev-vdW-DF2's formation energies haven't been checked against measurements.", "r²SCAN": {"program": "VASP, shifted towards our DFT code", "charge": 0, "energy_eV": 1.41}, "HSE06": {"program": "our DFT code", "charge": 0, "energy_eV": 1.49, "by_charge_with_fermi_level_at_valence_band_top_eV": {"+1": 1.31, "0": 1.49, "−1": 2.08}}, "rev-vdW-DF2": {"program": "VASP, shifted towards our DFT code", "charge": 0, "energy_eV": 1.11}, "agreement": {"on_the_sign": "they agree", "spread_eV": 0.38, "spread_as_percent_of_the_mean_size": 28}}, "explaining_quantities": {"about": "These are for the first supercell, and the charges that came out stable, except those whose energy is only an estimate. Each functional relaxes from the last one's structure, and stops once it's predicted to gain under 8 meV more (16 in r²SCAN, after its first step), so distances may be a few hundredths of an Å off its own minimum, or still the last one's. One k-point can split bonds that should be equal, by as much as 6% for a soft centre in a narrow gap, and so a splitting of that size doesn't show a real distortion. A guest's move off its site may be false too. Orbitals are Kohn–Sham ones at the supercell's one k-point, which misses the band edges, and count from that functional's own valence-band top with no correction for the cell's charge, so they aren't transition levels. The nearest atoms needn't all be bonded.", "host_band_edges_on_r²SCAN's_structure_with_the_mean_potentials_aligned": {"r²SCAN": {"valence_band_top_eV": 0.0, "conduction_band_bottom_eV": 0.08}, "HSE06": {"valence_band_top_eV": -0.49, "conduction_band_bottom_eV": 0.19}}, "host_static_permittivity_in_HSE06_principal_values": [12.0, 12.0, 13.5], "r²SCAN": {"moments_and_shares": "within VASP's atomic spheres", "nearest_atoms_of_the_replaced_atom_Å": {"N": [2.16, 2.16, 2.16, 2.17]}, "by_charge": {"0": {"nearest_atoms_Å": {"N": [2.49, 2.5, 2.51, 2.56]}, "guest_off_its_site_Å": 0.27, "largest_move_of_a_host_atom_Å": 0.6, "the_cell's_moment_μB": 1, "moment_on_the_guest_μB": 0.04, "highest_filled_orbital": {"eV": -0.02, "percent_on_the_guest": 6}, "lowest_empty_orbital": {"eV": 0.53, "percent_on_the_guest": 9}}}}, "HSE06": {"moments_and_shares": "Hirshfeld's and Voronoi's, in our DFT code", "nearest_atoms_of_the_replaced_atom_Å": {"N": [2.16, 2.16, 2.16, 2.17]}, "by_charge": {"+1": {"nearest_atoms_Å": {"N": [2.45, 2.5, 2.53, 2.54]}, "guest_off_its_site_Å": 0.16, "largest_move_of_a_host_atom_Å": 0.46, "the_cell's_moment_μB": 2, "moment_on_the_guest_μB": 0.17, "highest_filled_orbital": {"eV": -0.21, "percent_on_the_guest": 0}, "lowest_empty_orbital": {"eV": 0.96, "percent_on_the_guest": 8}}, "0": {"nearest_atoms_Å": {"N": [2.48, 2.48, 2.49, 2.55]}, "guest_off_its_site_Å": 0.23, "largest_move_of_a_host_atom_Å": 0.55, "the_cell's_moment_μB": 1, "moment_on_the_guest_μB": 0.09, "highest_filled_orbital": {"eV": -0.08, "percent_on_the_guest": 5}, "lowest_empty_orbital": {"eV": 1.38, "percent_on_the_guest": 9}}, "-1": {"nearest_atoms_Å": {"N": [2.49, 2.51, 2.51, 2.6]}, "guest_off_its_site_Å": 0.09, "largest_move_of_a_host_atom_Å": 0.51, "the_cell's_moment_μB": 0, "highest_filled_orbital": {"eV": 0.13, "percent_on_the_guest": 7}, "lowest_empty_orbital": {"eV": 2.06, "percent_on_the_guest": 1}}}}, "DD-RSH-CAM": {"moments_and_shares": "Hirshfeld's and Voronoi's, in our DFT code", "nearest_atoms_of_the_replaced_atom_Å": {"N": [2.16, 2.16, 2.16, 2.17]}, "by_charge": {"+1": {"nearest_atoms_Å": {"N": [2.47, 2.5, 2.52, 2.53]}, "guest_off_its_site_Å": 0.17, "largest_move_of_a_host_atom_Å": 0.47, "the_cell's_moment_μB": 2, "moment_on_the_guest_μB": 0.17, "highest_filled_orbital": {"eV": -0.23, "percent_on_the_guest": 0}, "lowest_empty_orbital": {"eV": 1.45, "percent_on_the_guest": 9}}, "0": {"nearest_atoms_Å": {"N": [2.48, 2.49, 2.49, 2.54]}, "guest_off_its_site_Å": 0.22, "largest_move_of_a_host_atom_Å": 0.55, "the_cell's_moment_μB": 1, "moment_on_the_guest_μB": 0.09, "highest_filled_orbital": {"eV": -0.1, "percent_on_the_guest": 5}, "lowest_empty_orbital": {"eV": 1.95, "percent_on_the_guest": 10}}}}}, "structure": {"host": {"relaxed_in": "r²SCAN", "relaxed_by": "our DFT code", "cell": {"a": 3.547, "c": 5.722}, "sites": [["In", "2b", "1/3", "2/3", 0], ["N", "2b", "1/3", "2/3", 0.3794]], "starting_structure": "a measured one from the Crystallography Open Database"}, "defect_in_r²SCAN": {"supercell_vectors_Å": [[10.642, 0.0, 0.0], [5.321, 9.217, 0.0], [0.0, 0.0, 11.444]], "the_16_nearest_atoms_from_the_guest_by_charge_Å": {"0": [["N", 2.2, -0.98, -0.66], ["N", -2.1, -1.14, -0.74], ["N", 0.19, 2.42, -0.64], ["N", 0.17, 0.16, 2.55], ["N", 0.13, 0.13, -3.35], ["In", -1.68, -3.03, 0.16], ["In", -1.71, -0.92, -2.87], ["In", -3.51, 0.18, 0.17], ["In", 1.98, -0.89, -2.78], ["In", 1.98, -2.93, 0.15], ["In", 0.16, 2.24, -2.76], ["In", -1.62, -0.87, 3.09], ["In", -1.59, 3.25, 0.15], ["In", 1.95, -0.86, 3.07], ["In", 3.73, 0.18, 0.16], ["In", 1.95, 3.22, 0.16]]}}}, "notes": {"on all the methods": ["Charges from +1 to −1 were calculated, in a supercell of 72 atoms whose images lie 10.6 Å apart. There, at one mean-value k-point, away from Γ, VASP relaxed 29 defect structures with PBEsol, and then, with r²SCAN, the best at each charge that the defect held. A relaxation stops, often at its first step in the second functional, once it is predicted to gain under 4 meV more in the first or 8 meV in the second (16 after its first step), and that gain is counted. One that runs out of steps may have up to 50 meV left. The size correction (after Kumagai and Oba) uses a static permittivity of 12.0 to 13.5 by axis, from our DFT code's perturbation theory with HSE06. That permittivity may not be converged. Of the structures in PBEsol, 16 began from random distortions, at charges of 0 and −1. Where PBEsol left other forms near the best there, the lowest few were relaxed in r²SCAN too. Last, two in PBEsol began from the best structure of a nearby charge. That stage found no clearly lower state that is counted. Afterwards the best structure was relaxed again in r²SCAN with another net moment: 2 μB at +1. Such starting structures were picked by the spins that a hybrid or a second code had found in a first pass, by close d orbitals, or by the next charge's new spin. That gave a lower state, in the first supercell by 0.69 eV at +1 (from 0 to 2 μB).", "Only the nearest neighbours are listed, so longer bonds may be left out.", "Every value leaves out spin–orbit coupling.", "The host was relaxed with its symmetry kept. On a coarser k-mesh that both codes took, VASP's gap with the supercell's PAW files differs from our DFT code's in HSE06 by −0.010 eV (−1.4%), and in DD-RSH-CAM by +0.002 eV (+0.3%).", "DD-RSH-CAM's share of exact exchange comes from the electronic permittivity in HSE06, since r²SCAN nearly closes the gap, and wasn't made self-consistent. Fitted to the screening in the random-phase approximation on r²SCAN's bands, its inverse range is 1.35 Å⁻¹.", "The search can still miss a lower structure. In 91 settled defects of a random sample, twelve further random starting structures at each charge that they held lowered the least energy at some Fermi level by over 0.1 eV in 11, in r²SCAN's first supercell. The median of those falls was 0.4 eV (17% of the gap), and the largest 1.9 eV. Counting unstable charges too, 27 of 424 states fell by over 0.1 eV. This record's values include no such further random structures.", "To scale any error here, 0.1 eV is 15% of this crystal's gap in HSE06. The tests and other runs of ours that the methods' notes cite mostly used earlier builds of the programs."], "on r²SCAN": ["Aligned by the mean electrostatic potential, HSE06's valence-band top lies 0.49 eV below r²SCAN's, and its conduction-band bottom 0.11 eV above r²SCAN's, whose gap is 0.08 eV with the supercell's settings. Unless it is said below, a deep level stays put while those edges move, so its depth changes by that edge's shift.", "With r²SCAN, VASP also relaxed the states that are stable or nearly so in a larger supercell, of 140 atoms whose images lie 13.6 Å apart, and corrected them likewise. That changed their energies by +0.02 eV at +1, −0.03 eV at 0, −0.02 eV at 0 with the hole trapped, +0.02 eV at 0 with the hole trapped in another way and −0.20 eV at −1. In that cell they and the perfect crystal were last relaxed with four k-points in place of one, which by itself changed their energies by up to 0.02 eV, except that a state with a trapped or a widely spread carrier kept one, and takes that change from a state without it. The results include those changes, while the structures are the first cell's. Any other charge takes the change of the nearest one that was repeated without a trapped carrier. Counting from the valence-band top, the first cell alone gave no level in the gap.", "The defect is neutral at every Fermi level, with no level in the gap. No negative state was found to be stable in the gap (though the crossing (0/−1) lies only 0.08 eV inside the conduction band). It isn't clear whether one of its orbitals shifts with a band edge from r²SCAN to HSE06, which leaves its donor level (between 0.35 and 0.68 eV below the conduction-band bottom) unsettled.", "At a charge of 0, with one unpaired electron and 48% of the atoms' spin on one N, it has 4 N at 2.49 to 2.56 Å, where In had 4 N at 2.16 Å, and lies 0.3 Å off the site.", "At a charge of −1 it or the atoms near it can rearrange, but the best such structure that was found misses being stable by 0.08 eV where it comes nearest: it has 4 N at 2.51 to 2.69 Å, where In had 4 N at 2.16 Å, and one N atom has moved 0.7 Å away from the defect's site.", "By these energies the crystal can't form from N₂ at 1000 K and 1 bar (−1.03 eV for N), so the growth that needs the least of that gas is taken, whether or not it is the best.", "These numbers aren't settled, and are only for information. With the Fermi level at the valence-band top, the formation energy came out at 4.16 eV at a charge of +1.", "The supercell's shape and volume were held, and the strain around this Ba reaches its images, so the formation energies may be too high or too low.", "The chemical potentials rest on energies at 0 K in r²SCAN, by our DFT code, of the elements, the host and any competing phases, each relaxed within its symmetry and searched for lower magnetic states in small cells. Those phases were picked from lists of known and predicted crystals by earlier calculations and learned potentials' estimates, so one may have been missed. Unmeasured cells that seem to be only the host with a little of the guest weren't counted.", "The potentials depend on a compound of which our lists have no measured structure. If it isn't really so stable, the defect would usually cost less.", "By a count of its electrons this Ba is a single acceptor, with a closed shell at a charge of −1. That misses being stable by no more than this method can err, so it may well be stable.", "In our runs such a defect very seldom keeps an odd electron at every Fermi level, so another stable charge and its level may well have been missed."], "on HSE06": ["Our DFT code then relaxed the perfect cell and five of the defect's structures in HSE06, on the same lattice. The perfect cell's atoms hardly moved. The valence-band top and the gap of 0.68 eV are HSE06's by our DFT code for the crystal's own cell, whose atoms were relaxed likewise, but on a k-mesh and with its symmetry kept. That hardly changed the gap.", "At each structure's end our DFT code searched for a lower electronic state, with the net spin free. The atoms were held in that search, so it can miss a state that is lower only once they have moved. For the states that count it found none more than 0.03 eV lower.", "With r²SCAN, VASP also relaxed the states that are stable or nearly so in a larger supercell, of 140 atoms whose images lie 13.6 Å apart, and corrected them likewise. That changed their energies by +0.02 eV at +1, −0.03 eV at 0 and −0.20 eV at −1. In that cell they and the perfect crystal were last relaxed with four k-points in place of one, which by itself changed their energies by up to 0.02 eV, except that a state with a trapped or a widely spread carrier kept one, and takes that change from a state without it. HSE06 wasn't run in that cell, and its energies at those charges are given the same changes. Any other charge takes the change of the nearest one that was repeated without a trapped carrier. Where its own hole is spread and not trapped, that state takes the change of the one without it.", "As the Fermi level rises through the gap, the defect's charge goes from +1 to 0, then −1. (+1/0) lies 0.18 eV above the valence-band top and 0.49 eV below the conduction-band bottom. (0/−1) lies 0.59 eV above the valence-band top and 0.09 eV below the conduction-band bottom.", "Counting from the valence-band top, the study from r²SCAN's energies, in the same gap, has no level in the gap.", "At a charge of −1, it has 4 N at 2.49 to 2.60 Å, where In had 4 N at 2.16 Å. At a charge of 0, with one unpaired electron and 67% of the atoms' spin on one N, it has 4 N at 2.48 to 2.55 Å, where In had 4 N at 2.16 Å. At a charge of +1, with two unpaired electrons and 72% of the atoms' spin on two N, it has 4 N at 2.45 to 2.54 Å, where In had 4 N at 2.16 Å.", "The defect's own relaxation in HSE06 gained 0.12 eV at +1, 0.05 eV at 0 and 0.06 eV at −1.", "The level (0/−1) lies so near the conduction-band bottom that the charge −1 may not be stable.", "The search can miss holes that are trapped on separate anions, and the hybrid was given a further start for them only where its notes say so, on one choice of atoms. So a state with several holes may lie lower than any here, by some tenths of an eV or more, which would move or add levels on the valence band's side."], "on DD-RSH-CAM": ["Our DFT code then relaxed the perfect cell and five of the defect's structures in DD-RSH-CAM, on the same lattice. The perfect cell's atoms hardly moved. The valence-band top and the gap of 0.68 eV are DD-RSH-CAM's by our DFT code for the crystal's own cell, whose atoms were relaxed likewise, but on a k-mesh and with its symmetry kept. That hardly changed the gap. DD-RSH-CAM's share of exact exchange falls from 100% at short range to 14% at long range, which is the inverse of the crystal's electronic permittivity, and is half way between at 0.4 Å.", "At each structure's end our DFT code searched for a lower electronic state, with the net spin free. The atoms were held in that search, so it can miss a state that is lower only once they have moved. For the states that count it found none more than 0.03 eV lower.", "With r²SCAN, VASP also relaxed the states that are stable or nearly so in a larger supercell, of 140 atoms whose images lie 13.6 Å apart, and corrected them likewise. That changed their energies by +0.02 eV at +1, −0.03 eV at 0 and −0.20 eV at −1. In that cell they and the perfect crystal were last relaxed with four k-points in place of one, which by itself changed their energies by up to 0.02 eV, except that a state with a trapped or a widely spread carrier kept one, and takes that change from a state without it. DD-RSH-CAM wasn't run in that cell, and its energies at those charges are given the same changes. Any other charge takes the change of the nearest one that was repeated without a trapped carrier. Where its own hole is spread and not trapped, that state takes the change of the one without it.", "As the Fermi level rises through the gap, the defect's charge goes from +1 to 0. (+1/0) lies 0.48 eV above the valence-band top and 0.20 eV below the conduction-band bottom. No negative state was found to be stable in the gap (though the crossing (0/−1) lies only 0.19 eV inside the conduction band).", "Counting from the valence-band top, the study from r²SCAN's energies, in HSE06's gap of 0.7 eV, has no level in the gap.", "At a charge of 0, with one unpaired electron and 72% of the atoms' spin on one N, it has 4 N at 2.48 to 2.54 Å, where In had 4 N at 2.16 Å. At a charge of +1, with two unpaired electrons and 75% of the atoms' spin on two N, it has 4 N at 2.47 to 2.53 Å, where In had 4 N at 2.16 Å.", "The defect's own relaxation in DD-RSH-CAM gained 0.18 eV at +1, 0.06 eV at 0 and 0.06 eV at −1.", "The search can miss holes that are trapped on separate anions, and the hybrid was given a further start for them only where its notes say so, on one choice of atoms. So a state with several holes may lie lower than any here, by some tenths of an eV or more, which would move or add levels on the valence band's side.", "By a count of its electrons this Ba is a single acceptor, with a closed shell at a charge of −1. That misses being stable by no more than this method can err, so it may well be stable."]}, "run_times": ["HSE06 single point, with a search for lower states, in our DFT code (72 atoms): 283 s on 8 vCPUs (AMD EPYC).", "HSE06 relaxation, with a search for lower states, in our DFT code, 6 runs (72 atoms): 118 to 4,387 s each on 8 vCPUs (AMD EPYC, Intel Xeon).", "HSE06 band edges of the host in our DFT code (4 atoms): 7 s on 16 vCPUs (AMD EPYC).", "HSE06 relaxation of the host's own cell in our DFT code (4 atoms): 11 s on 8 vCPUs (AMD EPYC).", "DD-RSH-CAM single point, with a search for lower states, in our DFT code (72 atoms): 389 s on 8 vCPUs (AMD EPYC).", "DD-RSH-CAM relaxation, with a search for lower states, in our DFT code, 6 runs (72 atoms): 257 to 7,846 s each on 8 vCPUs (AMD EPYC, Intel Xeon).", "DD-RSH-CAM band edges of the host in our DFT code, 2 runs (4 atoms): 10 to 19 s each on 16 vCPUs (AMD EPYC, Intel Xeon).", "DD-RSH-CAM relaxation of the host's own cell in our DFT code (4 atoms): 12 s on 8 vCPUs (AMD EPYC).", "HSE06 single point of a reference in our DFT code, 2 runs (1 atoms): 24 to 30 s each on 8 vCPUs (AMD EPYC).", "r²SCAN single point, with a search for lower states, in our DFT code, 2 runs (72 atoms): 39 to 188 s each on 8 vCPUs (AMD EPYC, Intel Xeon).", "r²SCAN single point of a reference in our DFT code, 2 runs (1 atoms): 4 to 5 s each on 8 vCPUs (AMD EPYC)."]}